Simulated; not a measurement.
{"formula": "ZnIn2Ga2", "space_group": "P4/mbm", "property": "optical response and colour of a metal", "method": {"name": "r²SCAN", "program": "dft", "known_error": "In our tests on 21 metals, its reflectance near 633 nm missed the measured one by 4 percentage points in the median, but by 19 to 28 in copper, TiN and AuAl₂, and in an earlier test by 38 in VN."}, "notes": ["The spectrum is that of independent particles, without local fields or spin–orbit coupling. The free electrons' damping isn't calculated, but taken as 0.1 eV. The transitions between bands are smeared by 0.1 eV, and their lifetimes, which would smooth peaks and dips, are left out.", "A reflectance is a flat surface's at normal incidence, and the colour is that of its mirror reflection in daylight. They and ε are means over polarisations. The film is free-standing and has that mean ε, and the sunlight is AM1.5G. The sphere is far smaller than the wavelength, and a value for a range is a mean over photon energy.", "The lowest plasmon is taken as the first energy at which ε₁ rises through zero with an ε₂ under 2, or under 5 if that zero is sharp. The strongest peak of energy loss can lie far higher. Over 8 eV ε₁ often grazes zero, so the plasmon can be many eV wide, and another zero could have counted. Its energy hasn't been tested against measurement."], "structure": {"cell": {"a": 6.641, "c": 4.843}, "sites": [["Zn", "2a", 0, 0, 0], ["In", "4h", 0.1772, 0.6772, 0.5], ["Ga", "4g", 0.362, 0.862, 0]], "relaxed_in": "r²SCAN", "starting_structure": "a calculated one from the Alexandria database"}, "values": {"unscreened_plasma_energy_of_free_electrons_eV": 8.2, "least_unscreened_plasma_energy_over_polarisations_eV": 7.92, "polarisation_of_plasmon_and_onset": "none, as they are those of the mean ε", "lowest_plasmon_eV": 12.08, "interband_onset_eV": null, "reflectance_percent": {"450 nm": 88, "550 nm": 88, "633 nm": 88, "650 nm": 88}, "permittivity_at_633_nm": {"ε1": -43, "ε2": 22}, "interband_ε2": {"0.5 eV": 183, "0.75 eV": 127, "1 eV": 97, "1.25 eV": 54, "1.5 eV": 37, "2 eV": 20, "3 eV": 6.0, "5 eV": 1.5}, "plasmonic_quality_−ε1/ε2_at_633_nm": 2.0, "colour_CIELAB": {"L*": 95, "a*": 0, "b*": 0, "C*": 0}, "sunlight_absorbed_by_an_opaque_piece_percent": 12, "daylight_through_a_10_nm_film_percent": 12, "width_of_hyperbolic_range_eV": 0.0, "absorption_of_a_small_sphere_in_water_um2_per_um3": {"400 to 700 nm": 4.0, "700 to 1350 nm": 0.98}, "mean_interband_ε2_from_800_to_2500_nm": 93}, "ground_state": {"method": "r²SCAN", "program": "dft", "energy_above_hull_meV_per_atom": 110, "magnetic_order": "none"}, "notes_on_the_results": {"notes": ["The free electrons' plasma energy is 8.20 eV (7.9 across c and 8.7 along c). With the transitions between bands, the lowest plasmon lies at 12.08 eV, where the mean ε₁ rises through zero and ε₂, with the free electrons' part, is 0.20.", "The mean ε₂ of the transitions between bands is already over 1 at 0.3 eV, the lowest energy that is looked at, so no onset is given. A clear window, in which it stays under 1 just above the plasmon, is looked for only where the plasmon lies under 5 eV.", "The absorption of a small sphere of it in water has no strong, clear peak between 0.5 and 5 eV, but rises to 67 μm² per μm³ by 5 eV. The sphere's plasmon needs ε₁ near −3.5 and a small ε₂."]}, "run_times": {"this_property": ["r²SCAN single point with independent-particle optics (10 atoms, 300 k-points, 150-point k-mesh for the optics, 129 bands, k·p interpolation between the k-points): 84 s on 4 vCPUs (AMD EPYC)."]}}